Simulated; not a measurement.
{"formula": "C17H13NO5", "space_group": "P-1", "property": "electric field gradients and quadrupole couplings", "method": {"name": "r²SCAN+rVV10", "program": "dft", "known_error": "In our tests on 74 crystals, 83 quadrupole couplings of various elements lay typically 10% from the measured ones, and within 25% four times in five, though small ones can be far off."}, "notes": ["The gradients are for atoms at rest. Vzz is the tensor's principal value of largest size. A coupling is the size of eQVzz/h, for the isotope's tabulated quadrupole moment Q (Stone, IAEA, INDC(NDS)-0833, 2021). A site's number counts its element's sites in the structure's order.", "Our tests had no ²H, and no ¹⁴N in a molecule. Where water or a CH₃, NH₃ or NH₄ group turns, a measured coupling is an average, and can be far smaller.", "The remaining notes are on the crystal's structure and ground state.", "In a crystal of molecules, the gap in r²SCAN+rVV10 was typically 35 to 45% narrower than by G₀W₀ in our tests."], "caution": "Some of these results are doubtful; see the notes after them.", "values": {"sites": {"C1": {"Vzz_1e21_V_per_m2": -3.59, "asymmetry": 0.45}, "C2": {"Vzz_1e21_V_per_m2": -3.14, "asymmetry": 0.44}, "C3": {"Vzz_1e21_V_per_m2": -2.32, "asymmetry": 0.4}, "C4": {"Vzz_1e21_V_per_m2": -1.04, "asymmetry": 0.07}, "C5": {"Vzz_1e21_V_per_m2": 2.36, "asymmetry": 0.25}, "C6": {"Vzz_1e21_V_per_m2": 2.66, "asymmetry": 0.03}, "C7": {"Vzz_1e21_V_per_m2": 1.55, "asymmetry": 0.32}, "C8": {"Vzz_1e21_V_per_m2": -3.94, "asymmetry": 0.27}, "C9": {"Vzz_1e21_V_per_m2": 4.4, "asymmetry": 0.12}, "C10": {"Vzz_1e21_V_per_m2": 1.32, "asymmetry": 0.24}, "C11": {"Vzz_1e21_V_per_m2": -3.65, "asymmetry": 0.62}, "C12": {"Vzz_1e21_V_per_m2": 2.1, "asymmetry": 0.38}, "C13": {"Vzz_1e21_V_per_m2": -3.59, "asymmetry": 0.3}, "C14": {"Vzz_1e21_V_per_m2": 3.29, "asymmetry": 0.25}, "C15": {"Vzz_1e21_V_per_m2": 2.45, "asymmetry": 0.15}, "C16": {"Vzz_1e21_V_per_m2": 2.37, "asymmetry": 0.3}, "C17": {"Vzz_1e21_V_per_m2": 3.98, "asymmetry": 0.07}, "H1": {"Vzz_1e21_V_per_m2": 2.84, "asymmetry": 0.08, "isotope": "2H", "quadrupole_coupling_size_MHz": 0.196, "highest_NQR_line_MHz": 0.151}, "H2": {"Vzz_1e21_V_per_m2": 2.49, "asymmetry": 0.17, "isotope": "2H", "quadrupole_coupling_size_MHz": 0.172, "highest_NQR_line_MHz": 0.137}, "H3": {"Vzz_1e21_V_per_m2": 2.95, "asymmetry": 0.06, "isotope": "2H", "quadrupole_coupling_size_MHz": 0.204, "highest_NQR_line_MHz": 0.156}, "H4": {"Vzz_1e21_V_per_m2": 2.64, "asymmetry": 0.05, "isotope": "2H", "quadrupole_coupling_size_MHz": 0.183, "highest_NQR_line_MHz": 0.139}, "H5": {"Vzz_1e21_V_per_m2": 2.87, "asymmetry": 0.1, "isotope": "2H", "quadrupole_coupling_size_MHz": 0.198, "highest_NQR_line_MHz": 0.154}, "H6": {"Vzz_1e21_V_per_m2": 2.83, "asymmetry": 0.08, "isotope": "2H", "quadrupole_coupling_size_MHz": 0.196, "highest_NQR_line_MHz": 0.151}, "H7": {"Vzz_1e21_V_per_m2": 2.66, "asymmetry": 0.09, "isotope": "2H", "quadrupole_coupling_size_MHz": 0.184, "highest_NQR_line_MHz": 0.142}, "H8": {"Vzz_1e21_V_per_m2": 2.73, "asymmetry": 0.09, "isotope": "2H", "quadrupole_coupling_size_MHz": 0.189, "highest_NQR_line_MHz": 0.146}, "H9": {"Vzz_1e21_V_per_m2": 2.83, "asymmetry": 0.07, "isotope": "2H", "quadrupole_coupling_size_MHz": 0.195, "highest_NQR_line_MHz": 0.15}, "H10": {"Vzz_1e21_V_per_m2": 2.93, "asymmetry": 0.07, "isotope": "2H", "quadrupole_coupling_size_MHz": 0.202, "highest_NQR_line_MHz": 0.155}, "H11": {"Vzz_1e21_V_per_m2": 3.37, "asymmetry": 0.12, "isotope": "2H", "quadrupole_coupling_size_MHz": 0.233, "highest_NQR_line_MHz": 0.181}, "H12": {"Vzz_1e21_V_per_m2": 2.69, "asymmetry": 0.08, "isotope": "2H", "quadrupole_coupling_size_MHz": 0.186, "highest_NQR_line_MHz": 0.143}, "H13": {"Vzz_1e21_V_per_m2": 2.82, "asymmetry": 0.06, "isotope": "2H", "quadrupole_coupling_size_MHz": 0.195, "highest_NQR_line_MHz": 0.149}, "O1": {"Vzz_1e21_V_per_m2": 13.9, "asymmetry": 0.43, "isotope": "17O", "quadrupole_coupling_size_MHz": 8.61, "highest_NQR_line_MHz": 2.5}, "O2": {"Vzz_1e21_V_per_m2": 14.2, "asymmetry": 0.28, "isotope": "17O", "quadrupole_coupling_size_MHz": 8.8, "highest_NQR_line_MHz": 2.6}, "O3": {"Vzz_1e21_V_per_m2": 15.2, "asymmetry": 0.12, "isotope": "17O", "quadrupole_coupling_size_MHz": 9.42, "highest_NQR_line_MHz": 2.82}, "O4": {"Vzz_1e21_V_per_m2": -14.2, "asymmetry": 0.11, "isotope": "17O", "quadrupole_coupling_size_MHz": 8.77, "highest_NQR_line_MHz": 2.63}, "O5": {"Vzz_1e21_V_per_m2": -16.4, "asymmetry": 0.89, "isotope": "17O", "quadrupole_coupling_size_MHz": 10.2, "highest_NQR_line_MHz": 2.74}, "N": {"Vzz_1e21_V_per_m2": -7.13, "asymmetry": 0.26, "Vzz_axis": "at 51° to its shortest bond (to C)", "isotope": "14N", "quadrupole_coupling_size_MHz": 3.52, "highest_NQR_line_MHz": 2.87}}}, "structure": {"cell": {"a": 6.493, "b": 7.129, "c": 15.218, "alpha": 80.46, "beta": 78.42, "gamma": 74.09}, "sites": [["C", "2i", 0.0061, 0.0216, 0.2857], ["C", "2i", 0.008, 0.4674, 0.319], ["C", "2i", 0.0244, 0.6052, 0.1832], ["C", "2i", 0.0408, 0.3638, 0.4068], ["C", "2i", 0.0815, 0.6844, 0.0944], ["C", "2i", 0.0837, 0.2396, 0.957], ["C", "2i", 0.098, 0.7908, 0.4476], ["C", "2i", 0.1139, 0.1493, 0.573], ["C", "2i", 0.1298, 0.6842, 0.5323], ["C", "2i", 0.1626, 0.0357, 0.6524], ["C", "2i", 0.1926, 0.3914, 0.7827], ["C", "2i", 0.2209, 0.9601, 0.3034], ["C", "2i", 0.2575, 0.3064, 0.4294], ["C", "2i", 0.2652, 0.8469, 0.3828], ["C", "2i", 0.2996, 0.2408, 0.9207], ["C", "2i", 0.3601, 0.317, 0.8317], ["C", "2i", 0.4874, 0.7355, 0.8863], ["H", "2i", 0.0454, 0.1788, 0.0267], ["H", "2i", 0.1897, 0.815, 0.7918], ["H", "2i", 0.2483, 0.6847, 0.0664], ["H", "2i", 0.291, 0.6436, 0.5505], ["H", "2i", 0.3283, 0.9859, 0.6649], ["H", "2i", 0.3474, 0.0088, 0.2547], ["H", "2i", 0.348, 0.2512, 0.1152], ["H", "2i", 0.3706, 0.8544, 0.9198], ["H", "2i", 0.4292, 0.7996, 0.3978], ["H", "2i", 0.4238, 0.1794, 0.9629], ["H", "2i", 0.4454, 0.3422, 0.2365], ["H", "2i", 0.4691, 0.5947, 0.9242], ["H", "2i", 0.4741, 0.6797, 0.1972], ["O", "2i", 0.0297, 0.8614, 0.7906], ["O", "2i", 0.2031, 0.4775, 0.6955], ["O", "2i", 0.2812, 0.2009, 0.5134], ["O", "2i", 0.421, 0.3409, 0.3833], ["O", "2i", 0.4418, 0.7542, 0.7974], ["N", "2i", 0.1481, 0.5131, 0.2499]], "relaxed_in": "r²SCAN+rVV10", "starting_structure": "a measured one from the Crystallography Open Database"}, "ground_state": {"method": "r²SCAN+rVV10", "program": "dft", "energy_above_hull_meV_per_atom": 230, "magnetic_order": "none"}, "notes_on_the_results": {"notes": ["By Löwdin's projections, N's p orbital along the axis of Vzz holds 1.55 electrons, and the two across it 1.19 each on average. These counts move charge from anions to cations, so they compare only between sites with like neighbours, and to about 0.03 electron. In our tests such counts followed large changes of a gradient, but not always those of about 10%.", "Where the asymmetry is near 1, Vzz's sign and axis say little."]}, "run_times": {"this_property": ["r²SCAN+rVV10 single point with electric field gradients (72 atoms, 72 k-points): 42 s on 16 vCPUs (Intel Xeon).", "r²SCAN+rVV10 single point (72 atoms, 72 k-points): 32 s on 16 vCPUs (AMD EPYC).", "Together these used 20 vCPU-minutes."]}}